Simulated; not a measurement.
{"formula": "WNi3Rh4", "space_group": "Pmma", "property": "magnetic ground state among collinear orders", "method": {"name": "r²SCAN", "program": "dft", "known_error": "On metals of V to Ni other than oxides and halides in our tests, it told rightly whether a magnet has a net moment or is an antiferromagnet in 82 of 96, made strong magnets' net moments 14% too large on average, and gave moments to 13 of 22 that have no magnetic order. Its competing phases and elements may have used any of our builds. Put on one zero, their energies agreed within 0.13 meV per atom in nine of ten, but about one magnetic run in fifty ended in another state."}, "notes": ["The moments are spins alone, and a site's is that within a sphere whose radius is about 0.4 of its atom's shortest bond.", "A label such as Ni1 counts that element's sites, in the structure's order.", "The values with spin–orbit coupling rest on a further run, with no atom moved and the spins started along c. All the others leave it out.", "Moments that are too large can reverse the polarisation's sign, as they do in iron.", "In our tests r²SCAN made most magnetic metals' net moments too large, a few by over half. A weak moment can be several times too large, and even a large one may not be real."], "caution": "Some of these results are doubtful; see the notes after them.", "values": {"magnetic_order": "ferromagnetic", "kind_of_order_is_decided_in_this_method": true, "net_moment_μB_per_formula_unit": 2.64, "magnetisation_T": 0.3, "site_moments_μB": {"W": -0.13, "Ni1": 0.59, "Ni2": 0.63, "Ni3": 0.63, "Rh1": 0.32, "Rh2": 0.25}, "spin_polarisation_at_fermi_level_percent": -40, "with_spin_orbit": {"sizes_of_spin_moments_μB": {"Ni": 0.6, "Rh": 0.27}, "net_spin_moment_μB_per_formula_unit": 2.57}, "without_it_on_the_same_k_points": {"sizes_of_spin_moments_μB": {"Ni": 0.61, "Rh": 0.28}, "net_spin_moment_μB_per_formula_unit": 2.58}, "list_of_orders": [{"order": "parallel spins", "energy_meV_per_magnetic_atom": 0}, {"order": "no moments", "energy_meV_per_magnetic_atom": 18.0}]}, "structure": {"cell": {"a": 8.52, "b": 5.391, "c": 4.482}, "sites": [["W", "2a", 0, 0, 0], ["Ni", "2b", 0, 0.5, 0], ["Ni", "2e", 0.25, 0, 0.3597], ["Ni", "2f", 0.25, 0.5, 0.3495], ["Rh", "4h", 0, 0.252, 0.5], ["Rh", "4k", 0.25, 0.2586, 0.8624]], "relaxed_in": "r²SCAN", "starting_structure": "a calculated one from the Alexandria database"}, "ground_state": {"method": "r²SCAN", "program": "dft", "energy_above_hull_meV_per_atom": 81}, "notes_on_the_results": {"notes": ["By their coarse meshes of k-points, the list's energies can be several meV off.", "The polarisation is averaged over about 0.1 eV, and is negative since it favours the minority spin.", "This is the lowest state found from 11 collinear starts. The list's distances and energies, per magnetic atom, are from rougher runs with fewer k-points, on the structure relaxed from parallel spins. With the two compared states relaxed and with the full k-points, the best other state lies 15.1 meV per magnetic atom higher. The atoms that count as magnetic here are all of the Ni and half of the Rh."]}}